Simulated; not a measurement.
{"formula": "BaMg(CO3)2", "space_group": "R-3m", "property": "surface energy and band edges", "of": {"face": "(1 0 -1 4)", "termination": "O, with 2 O at 0.62 Å beneath it as cut"}, "method": {"name": "r²SCAN on a slab, with HSE06 for the band edges that are marked so", "program": "dft", "known_error": "In our tests on ten faces, ionisation energies were on average 0.4 eV off in HSE06 and 0.8 in r²SCAN, and up to 1.1 and 1.7 too low (MgO), and seven faces' affinities 0.3 and 0.4 eV off on average, and up to 0.9 and 1.2; the surface energy is untested."}, "notes": ["The band edges are the crystal's own, and leave out the face's states in the gap.", "The cut breaks 9.9 Ba–O (2.94 Å) and 5.0 Mg–O (2.06 Å) bonds per nm², for the two new faces together.", "The slab is bare and stoichiometric. A learned potential (PET-OMat) chose its cut and starting positions, from which r²SCAN relaxed it, with its middle held. A reconstruction may have been missed.", "The remaining notes are on the crystal's structure and ground state.", "The gap in r²SCAN is typically 20 to 30% too narrow, by our tests."], "values": {"surface_energy_J_per_m2": 0.44, "ionisation_energy_eV": 6.16, "electron_affinity_eV": 1.41, "ionisation_energy_hse06_eV": 7.07, "electron_affinity_hse06_eV": 1.02, "gap_at_face_eV": 4.62, "filled_surface_states_above_valence_top_eV": 0.12, "tensile_surface_stress_averaged_over_directions_N_per_m": 1.2, "outer_atoms_move_out_from_slab_middle_A": {"O": -0.08}}, "structure": {"cell": {"a": 5.034, "c": 16.578}, "sites": [["Ba", "3a", 0, 0, 0], ["Mg", "3b", 0, 0, 0.5], ["C", "6c", 0, 0, 0.2404], ["O", "18h", 0.1471, 0.8529, 0.2426]], "relaxed_in": "r²SCAN", "starting_structure": "a calculated one from the Materials Project", "slab": {"atoms": 60, "thickness_A": 18.0, "surface_cell": {"a": 5.03, "b": 8.02, "gamma": 90.0}}}, "ground_state": {"method": "r²SCAN", "program": "dft", "energy_above_hull_meV_per_atom": 2, "magnetic_order": "none"}, "run_times": {"this_property": ["The learned potential PET-OMat, first guess at the structure, which DFT may not use (10 atoms): 9 s on 4 vCPUs (AMD EPYC).", "The learned potential PET-OMat, screening and relaxations of candidate slabs, 3 runs (at most 128 atoms): from 2.2 min (1 face) to 12 min (12 faces) on 16 vCPUs (AMD EPYC), summing to 17 min.", "r²SCAN relaxation in a fixed cell, 6 runs (cell with vacuum): from 14 s (30 atoms, 12 k-points, 5 steps) to 37 s (60 atoms, 8 k-points, 7 steps) on 16 vCPUs (AMD EPYC), summing to 2.6 min.", "r²SCAN single point, 6 runs (cell with vacuum): from 10 s (60 atoms, 6 k-points) to 28 s (80 atoms, 12 k-points) on 16 vCPUs (AMD EPYC), summing to 1.9 min.", "r²SCAN single point, 6 runs: from 5 s (10 atoms, 96 k-points) to 21 s (30 atoms, 16 k-points, cell with vacuum) on 4 vCPUs (AMD EPYC), summing to 68 s.", "r²SCAN single point with band energies, 3 runs (bands at 22 k-points, cell with vacuum): from 49 s (50 atoms, 16 k-points) to 56 s (60 atoms, 12 k-points) on 16 vCPUs (AMD EPYC), summing to 2.7 min.", "r²SCAN single point with band energies, 2 runs (10 atoms, bands at 1 k-point): 3 s (50 k-points) and 3 s (4×4×4 k-mesh) on 4 vCPUs (AMD EPYC).", "HSE06 single point (10 atoms, 50 k-points): 7 s on 16 vCPUs (AMD EPYC).", "HSE06 single point, 3 runs (6 k-points, cell with vacuum): from 3.2 min (30 atoms) to 9.2 min (60 atoms) on 16 vCPUs (AMD EPYC), summing to 16 min.", "Together these used 11 vCPU-hours.", "These runs were for 3 cuts of its faces together."]}}